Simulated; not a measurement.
{"formula": "RbWF6", "space_group": "P-1", "property": "effective masses", "method": {"name": "r²SCAN+U without spin–orbit coupling or phonons, as the bare bands' conductivity masses, averaged over each edge's carriers at 300 K", "program": "The DFT code and BoltzTraP2 26.3.1"}, "notes": ["A carrier's mass is the harmonic mean over directions.", "The distance to the next band is the least at one k-point, among the states within 0.1 eV of the edge.", "A density-of-states mass is that of one band with both spins which would hold as many carriers.", "Spin–orbit coupling on its heavy atoms can change the masses markedly.", "The moments are held in their order, which a real crystal may have lost at 300 K. Another order, even of nearly the same energy, can halve or double a heavy mass.", "Values are capped at 50 mₑ. A heavier mass is only rough, and the interpolation's noise can make it far too light.", "These masses can depend strongly on the U, and with the same U two codes differed by a quarter in one of our tests. Real carriers in such a crystal may hop as small polarons, which are left out.", "Coordinates of k are in the reciprocal axes of the conventional cell.", "The remaining notes are on the crystal's structure and ground state.", "The gap in r²SCAN+U may be too narrow, but a U on Mo or W can also open a gap in a crystal that is really a metal.", "The magnetic orders were compared without spin–orbit coupling, which is strong on W, and can change which is lowest.", "r²SCAN+U can choose the wrong magnetic order, or give one to a crystal that really has none.", "A U can give moments to a compound with one d electron that really has none, as it does the metal SrVO₃, and VO₂, whose ions really pair.", "With a U, an order of the d orbitals can distort a crystal far more than it really does."], "caution": "Some of these results are doubtful; see the notes after them.", "values": {"electron_mass_mₑ": 18, "electron_masses_by_direction_mₑ": {"at 16° from [1−10]": 13, "at 17° from [110]": 14, "at 6° from the normal to the ab plane": 50}, "electron_density_of_states_mass_mₑ": 8.5, "effective_density_of_conduction_states_at_300_K_per_cm3": 6.2e+20, "conduction_bottom_at": "zone-boundary point k = (0.5, −0.5, 0)", "distance_to_the_next_conduction_band_of_its_spin_eV": 0.01, "distance_to_the_conduction_bottom_of_the_other_spin_eV": 0.48, "hole_mass_mₑ": 23, "hole_masses_by_direction_mₑ": {"at 5° from c": 12, "at 5° from the normal to the ac plane": 38, "at 5° from the normal to the bc plane": "over 50"}, "hole_density_of_states_mass_mₑ": 11, "effective_density_of_valence_states_at_300_K_per_cm3": 8.6e+20, "valence_top_at": "zone-boundary point k = (0, 0.5, 0)", "distance_to_the_next_valence_band_of_its_spin_eV": "over 3", "distance_to_the_valence_top_of_the_other_spin_eV": "over 3"}, "structure": {"cell": {"a": 4.941, "b": 5.145, "c": 5.175, "alpha": 96.52, "beta": 96.18, "gamma": 97.03}, "sites": [["Rb", "1a", 0, 0, 0], ["W", "1h", 0.5, 0.5, 0.5], ["F", "2i", 0.1877, 0.5821, 0.2939], ["F", "2i", 0.3023, 0.1866, 0.5811], ["F", "2i", 0.4348, 0.7099, 0.8113]], "relaxed_in": "r²SCAN+U (U = 3 eV on W)", "starting_structure": "a calculated one, made by putting other elements into a structure from the Materials Project or the Crystallography Open Database and relaxing it with the learned potential PET-OMat"}, "ground_state": {"method": "r²SCAN+U", "program": "dft", "energy_above_hull_meV_per_atom": 0, "magnetic_order": "ferromagnetic", "kind_of_order_is_decided_in_this_method": false}, "notes_on_the_results": {"notes": ["Holes, whose edge lies at the zone-boundary point k = (0, 0.5, 0): 11.5 mₑ at 5° from c, 38.2 at 5° from the normal to the ac plane and 66 at 5° from the normal to the bc plane, with a harmonic mean of 23.3. Their density-of-states mass, that of one band with both spins which would hold as many carriers as all their valleys do, is 10.6 mₑ. At the edge's own wavevector, the next band of its spin lies 3.88 eV lower. Among the states within 0.1 eV of the edge, that vertical distance falls to about 3.79 eV. The other spin's edge lies about 3.78 eV lower.", "The remaining notes are on the crystal's structure and ground state.", "The crystal's relaxation began in space group R-3 with 8 atoms in the primitive cell, and didn't keep that symmetry.", "The magnetic order is undecided, since the lowest states are too close to rank with confidence.", "The gap depends on the order: in r²SCAN+U and on the same k-points, another state, with opposed spins and no net moment, has a gap that is 0.09 eV wider."], "on_the_method": {"known_error": "We have no test on magnets or on bands as narrow as its electrons' and holes', whose masses depend strongly on the functional and the U, and whose real carriers often hop as small polarons."}}, "run_times": {"this_property": ["r²SCAN+U single point with band energies, 4 runs (8 atoms, 320 k-points, spin-polarised): from 19 s to 26 s (both of those: bands at 320 k-points) on 16 vCPUs (Intel Xeon), summing to 95 s.", "BoltzTraP2, band interpolation and Boltzmann transport (8 atoms, 4 bands, 337 irreducible k-points): 5 s on 4 vCPUs (Intel Xeon).", "Together these used 26 vCPU-minutes."]}}